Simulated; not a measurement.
{"formula": "In3GaSn2", "space_group": "Cmmm", "property": "orbital make-up of the electronic states", "method": {"name": "r²SCAN, with Löwdin's projections of the states", "program": "our DFT code", "known_error": "In our tests on 61 crystals, our DFT code and VASP agreed within 0.05 eV on a centre and 1 point on a share nine times in ten, but another choice of orbitals often changes a share by 10 to 60% of itself, and typically moves a centre by 0.1 eV, or by 0.3 for an early metal's d and 0.7 for a metal's p."}, "notes": ["Our DFT code projects the states on free atoms' orbitals, made orthogonal by Löwdin's method, and our own script averages over energy, so counts and shares are approximate.", "A shell's centre is the mean energy of the middle 80% of its filled states, over all its element's atoms, and its marks are the means around their 10% and 90% points. Its count includes its share of the bonds, so a formally empty shell has one too.", "Energies are from the Fermi level, and states are counted down to −17 eV. A shell may have gaps between its marks, so its centre is a mean and needn't be a level. Weight in a distant band can pull a mark far out, and the centre too.", "Densities of states are of both spins, and are converged to about 5%, except beside narrow peaks and in dips. Those at the Fermi level are averaged over about 0.1 eV, so beside a steep edge they take in its tail.", "The rest of the states lies in shells that aren't named, such as most elements' outer s, or in no orbital, as between the atoms.", "These states are calculated without spin–orbit coupling, which would split In 5p and Sn 5p.", "The remaining notes are on the crystal's structure and ground state.", "r²SCAN puts grey tin, the reference for Sn, about 0.1 eV per atom too far below white tin, the metal (against the real difference in Mehl et al., arXiv:2010.07168). So a metal's formation energy can be about 0.1 eV too high for each Sn atom, as our fit to measured intermetallics also finds, with a wide scatter. That changes its energy above the hull only where elemental Sn is a competing phase."], "caution": "The crystal's structure or ground state is in some doubt; see the notes after the results.", "values": {"filled_shells": {"In 5s": {"electrons_per_atom": 1.3, "centre_eV": -4.78, "lower_mark_eV": -8.6, "upper_mark_eV": -1.2}, "In 5p": {"electrons_per_atom": 1.7, "centre_eV": -3.66, "lower_mark_eV": -8.7, "upper_mark_eV": -0.6}, "Ga 4s": {"electrons_per_atom": 1.3, "centre_eV": -5.58, "lower_mark_eV": -9.8, "upper_mark_eV": -1.2}, "Ga 4p": {"electrons_per_atom": 2.0, "centre_eV": -3.91, "lower_mark_eV": -8.8, "upper_mark_eV": -0.7}, "Sn 5s": {"electrons_per_atom": 1.5, "centre_eV": -6.68, "lower_mark_eV": -9.6, "upper_mark_eV": -2.2}, "Sn 5p": {"electrons_per_atom": 2.4, "centre_eV": -2.91, "lower_mark_eV": -7.2, "upper_mark_eV": -0.5}}, "states_at_the_fermi_level_per_eV_per_atom": 0.44, "mean_states_per_eV_per_atom_in_ranges_from_the_fermi_level": {"−1.5 to 0 eV": 0.48, "−0.3 to 0 eV": 0.44, "0 to 0.3 eV": 0.45, "0 to 1.5 eV": 0.46}, "shares_at_the_fermi_level_percent": {"In 5p": 33, "Sn 5p": 33, "In 5s": 12, "Ga 4p": 10, "Sn 5s": 6, "Ga 4s": 4, "the rest": 2}, "states_at_the_fermi_level_per_eV_per_atom_of_its_element": {"In 5s": 0.11, "In 5p": 0.29, "Ga 4s": 0.11, "Ga 4p": 0.25, "Sn 5s": 0.079, "Sn 5p": 0.44}}, "structure": {"cell": {"a": 3.682, "b": 19.52, "c": 4.462}, "sites": [["In", "2a", 0, 0, 0], ["In", "4i", 0, 0.3138, 0], ["Ga", "2c", 0.5, 0, 0.5], ["Sn", "4j", 0, 0.1238, 0.5]], "relaxed_in": "r²SCAN", "starting_structure": "a calculated one from the Alexandria database"}, "ground_state": {"method": "r²SCAN", "program": "our DFT code", "energy_above_hull_meV_per_atom": 106, "magnetic_order": "none"}, "notes_on_the_results": {"notes": ["Within 1.5 eV of the Fermi level the density of states, per eV and atom and averaged over about 0.1 eV, is highest (0.51) at −1.35 eV. Within 1.5 eV of the Fermi level it is lowest (0.40) at +0.75 eV.", "The remaining notes are on the crystal's structure and ground state.", "The crystal's relaxation moved far from the starting structure."]}, "run_times": {"this_property": ["Our DFT code, r²SCAN single point with density of states (6 atoms, 800 k-points, 4,860-point k-mesh for the density of states): 35 s on 16 vCPUs (AMD EPYC)."]}}